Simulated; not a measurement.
{"formula": "YZnF6", "space_group": "Fm-3m", "property": "band gap", "method": {"name": "HSE06, without phonons or spin–orbit coupling", "program": "The DFT code, with its own PAW data", "known_error": "We have no test on such magnets, and in our tests on 44 magnetic insulators of 3d metals HSE06 missed the measured gap by 0.7 eV on average."}, "notes": ["The remaining notes are on the crystal's structure and ground state.", "Without a U, r²SCAN can turn an insulating oxide or halide with moments into a metal.", "r²SCAN can give a metal moments that are too large, or that the real one lacks, and can choose the wrong order."], "caution": "The crystal's structure or ground state is in some doubt; see the notes after the results.", "structure": {"cell": {"a": 8.16}, "sites": [["Y", "4a", 0, 0, 0], ["Zn", "4b", 0.5, 0.5, 0.5], ["F", "24e", 0.2646, 0, 0]], "relaxed_in": "r²SCAN", "starting_structure": "a calculated one from the Alexandria database"}, "values": {"band_gap_eV": 0.44, "gap_type": null, "least_direct_gap_eV": null, "sizes_of_the_largest_moments_within_atomic_spheres_μB": {"Zn": 0.36, "F": 0.11}}, "ground_state": {"method": "r²SCAN", "program": "dft", "energy_above_hull_meV_per_atom": 154, "band_gap_eV": 0.0, "magnetic_order": "ferromagnetic", "kind_of_order_is_decided_in_this_method": false}, "notes_on_the_results": {"notes": ["By itself the majority spin has a gap of 9.49 eV, and the minority spin one of 0.44.", "The band edges were sought over the whole zone, but the least direct gap wasn't.", "HSE06's state is the lowest that the DFT code found in a search among other orbitals, spin states and valences, in the ground state's cell and magnetic order.", "It lies 20 meV per atom below the state that HSE06 reaches without a search, which has no gap.", "Its orbitals appear to be complex ones, which carry currents even without spin–orbit coupling, since the DFT code gave up the symmetry between k and −k for them.", "Exact exchange can favour those in a structure that is held symmetric, whereas a distortion might favour real orbitals, with another gap.", "The search can miss a lower state, and doesn't try orders of the charges or orbitals that need a larger cell.", "The gap is from a k-mesh of 125 points, and changes by under 1% on one of 343.", "The remaining notes are on the crystal's structure and ground state.", "The magnetic order is undecided, since the lowest states are too close to rank with confidence.", "The Zn ions lie on a symmetry axis and, by a rough count from the net moment, may have their d level partly filled. Uniform strains that split it led to no clearly lower state, but no run started from a Jahn–Teller distortion that alternates from ion to ion. So r²SCAN could have missed a gap that needs such a distortion, or an order of the orbitals or charges."]}, "run_times": {"this_property": ["HSE06 single point (8 atoms, 5×5×5 k-mesh, spin-polarised): 31 s on 16 vCPUs (Intel Xeon).", "HSE06 search for a lower state of the electrons (8 atoms, 5×5×5 k-mesh, spin-polarised): 9.3 min on 16 vCPUs (Intel Xeon).", "HSE06 single point with a search for the band edges (8 atoms, 5×5×5 k-mesh, spin-polarised): 2.4 min on 16 vCPUs (Intel Xeon).", "HSE06 single point with a search for the band edges, on a denser k-mesh (8 atoms, 7×7×7 k-mesh, spin-polarised): 3.4 min on 16 vCPUs (Intel Xeon).", "Together these used 4.2 vCPU-hours."]}}